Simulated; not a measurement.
{"formula": "KCdSnBr5", "space_group": "C2/c", "property": "orbital make-up of the electronic states", "method": {"name": "r²SCAN+rVV10, with Löwdin's projections of the states", "program": "our DFT code", "known_error": "In our tests on 61 crystals, our DFT code and VASP agreed within 0.05 eV on a centre and 1 point on a share nine times in ten, but another choice of orbitals often changes a share by 10 to 60% of itself, and typically moves a centre by 0.1 eV, or by 0.3 for an early metal's d and 0.7 for a metal's p."}, "notes": ["Our DFT code projects the states on free atoms' orbitals, made orthogonal by Löwdin's method, and our own script averages over energy, so counts and shares are approximate.", "A shell's centre is the mean energy of the middle 80% of its filled states, over all its element's atoms, and its marks are the means around their 10% and 90% points. Its count includes its share of the bonds, so a formally empty shell has one too.", "In our tests against measurement (in arXiv:1505.05245 and arXiv:2007.11150), r²SCAN put the d states of Zn and Cd 1.6 to 3.2 eV too high.", "Energies are from the valence-band top, and states are counted down to −17 eV. A shell may have gaps between its marks, so its centre is a mean and needn't be a level. Weight in a distant band can pull a mark far out, and the centre too.", "The shares of the highest filled and the lowest empty state are means over any states that are degenerate with them. Those within 0.3 eV can differ, since a flatter band nearby can outweigh that state.", "These states are calculated without spin–orbit coupling, which would split Br 4p and Sn 5p.", "The remaining notes are on the crystal's structure and ground state.", "The gap of a halide in r²SCAN+rVV10 is typically 25 to 35% too narrow, by our tests."], "caution": "Some of these results are doubtful; see the notes after them.", "structure": {"cell": {"a": 9.45, "b": 12.702, "c": 10.332, "beta": 113.09}, "sites": [["K", "4e", 0, 0.3541, 0.25], ["Cd", "4e", 0, 0.6817, 0.25], ["Sn", "4a", 0, 0, 0], ["Br", "4e", 0, 0.0991, 0.25], ["Br", "8f", 0.1363, 0.2091, 0.6205], ["Br", "8f", 0.1757, 0.4392, 0.9569]], "relaxed_in": "r²SCAN+rVV10", "starting_structure": "a calculated one from the Alexandria database"}, "values": {"filled_shells": {"K 3p": {"electrons_per_atom": 6.0, "centre_eV": -13.24, "lower_mark_eV": -13.3, "upper_mark_eV": -13.2}, "Cd 4d": {"electrons_per_atom": 10.0, "centre_eV": -8.33, "lower_mark_eV": -8.4, "upper_mark_eV": -8.1}, "Sn 5s": {"electrons_per_atom": 2.0, "centre_eV": -5.05, "lower_mark_eV": -7.6, "upper_mark_eV": -0.3}, "Sn 5p": {"electrons_per_atom": 1.4, "centre_eV": null, "lower_mark_eV": null, "upper_mark_eV": -2.4}, "Br 4p": {"electrons_per_atom": 5.5, "centre_eV": -2.46, "lower_mark_eV": -4.1, "upper_mark_eV": -1.5}}, "shares_within_0.3_eV_of_the_valence_band_top_percent": {"Br 4p": 67, "Sn 5s": 30, "Sn 5p": 1, "the rest": 2}, "shares_within_0.3_eV_of_the_conduction_band_bottom_percent": {"Sn 5p": 35, "Br 4p": 18, "the rest": 46}, "shares_of_the_highest_filled_state_percent": {"Br 4p": 67, "Sn 5s": 31, "the rest": 1}, "shares_of_the_lowest_empty_state_percent": {"Sn 5p": 39, "Br 4p": 16, "the rest": 45}}, "ground_state": {"method": "r²SCAN+rVV10", "program": "our DFT code", "energy_above_hull_meV_per_atom": 77, "magnetic_order": "none"}, "notes_on_the_results": {"notes": ["Part of Sn 5p lies far down, among the s bands, which pull its lower mark down to −14.7 eV, and can pull its centre too, which comes out at −4.57 eV, so neither is given as a value.", "The highest energy at which K 3p holds most of the states is −13.20 eV, and the next band begins 4.75 eV above that.", "The rest of the states lies in shells that aren't named, such as most elements' outer s, or in no orbital, as between the atoms. At the conduction-band bottom it is so large that the named shells are a poor description. Most metals' empty p shells aren't projected on, so their neighbours' counts and shares take in part of that weight."]}, "run_times": {"this_property": ["Our DFT code, r²SCAN+rVV10 single point with density of states (16 atoms, 48 k-points, 384-point k-mesh for the density of states): 58 s on 16 vCPUs (Intel Xeon)."]}}